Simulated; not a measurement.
{"formula": "RbKFeCl4", "space_group": "P2_1", "property": "refractive index and optical absorption", "method": {"name": "r²SCAN+U+rVV10 by independent particles, moved to HSE06's gap, without excitons, local fields, phonons or spin–orbit coupling", "program": "dft", "known_error": "We have no test on magnets, and in our tests on 54 other crystals with direct gaps over 1.2 eV, it missed the refractive index measured below the gap by 3% on average."}, "notes": ["In a magnet one shift for all transitions is crude, and those within an ion's own shell, which colour many such crystals, are missing.", "The onsets share the error of HSE06's gap. In our tests on 44 magnetic insulators of 3d metals, HSE06 missed the measured gap, mostly an edge of absorption, by 0.7 eV on average, and was usually too wide.", "Coordinates of k are in the reciprocal axes of the conventional cell.", "The remaining notes are on the crystal's structure and ground state.", "In our tests on five chlorides and bromides, the gap in r²SCAN with a U was up to 1.5 eV too narrow.", "r²SCAN+U+rVV10 can choose the wrong magnetic order, or give one to a crystal that really has none.", "With a U, an order of the d orbitals can distort a crystal far more than it really does."], "caution": "The crystal's structure or ground state is in some doubt; see the notes after the results.", "values": {"refractive_index_at_long_wavelengths": 1.63, "electronic_permittivity": 2.64, "refractive_index_at_589_nm": 1.65, "refractive_index_at_589_nm_by_polarisation": {"along b": 1.64, "nearly perpendicular to the bc plane": 1.65, "at 7° from c": 1.65}, "birefringence_at_long_wavelengths": 0.016, "birefringence_at_589_nm": 0.017, "abbe_number": 40, "onset_of_direct_absorption_at_1_per_μm_eV": 4.0, "onset_above_band_gap_eV": 0.32, "onset_of_direct_absorption_at_10_per_μm_eV": 5.65, "direct_absorption_at_589_nm_per_μm": 0, "efficiency_of_an_ideal_solar_cell_0.5_μm_thick_by_direct_absorption_percent": 0.1}, "structure": {"cell": {"a": 7.002, "b": 7.038, "c": 8.862, "beta": 109.01}, "sites": [["Rb", "2a", 0.2266, 0, 0.4312], ["K", "2a", 0.2861, 0.9988, 0.9474], ["Fe", "2a", 0.2721, 0.5174, 0.1927], ["Cl", "2a", 0.0852, 0.5703, 0.9299], ["Cl", "2a", 0.089, 0.5161, 0.3667], ["Cl", "2a", 0.4859, 0.2574, 0.2466], ["Cl", "2a", 0.4881, 0.2609, 0.7475]], "relaxed_in": "r²SCAN+U+rVV10 (U = 2.5 eV on Fe)", "starting_structure": "a calculated one from the Alexandria database"}, "ground_state": {"method": "r²SCAN+U+rVV10", "program": "dft", "energy_above_hull_meV_per_atom": 35, "magnetic_order": "antiferromagnetic", "kind_of_order_is_decided_in_this_method": false}, "notes_on_the_results": {"notes": ["Every transition is moved up by 0.72 eV, which makes the least direct gap 3.71 eV, as in HSE06. The band gap in HSE06 is 3.69 eV, and without phonons nothing is absorbed between the two.", "The transition across r²SCAN+U+rVV10's least direct gap, at the zone-boundary point k = (0.5, 0.5, −0.5), is forbidden or nearly so: its Kane energy 2|p|²/m is under 0.01 eV. No transition at that point up to 3.0 eV higher has a mean Kane energy of 1 eV.", "Some polarisation reaches 1 per μm at 3.99 eV, and at 4.07 eV all of them do, a spread of 0.08 eV. The first polarisation lies at 9° from c and the last nearly perpendicular to the bc plane, 86° apart.", "Up to 11 eV, the mean ε₂, smoothed by 0.1 eV, has peaks of 0.18 at 4.1 eV, 1.1 at 6.1 eV, 1.3 at 7.2 eV and 1.8 at 8.2 eV.", "The remaining notes are on the crystal's structure and ground state.", "The crystal's relaxation began in space group P2_1/m with 14 atoms in the primitive cell, and didn't keep that symmetry.", "The magnetic order is undecided, since the lowest states are too close to rank with confidence."]}, "run_times": {"this_property": ["HSE06 single point with band energies (14 atoms, 3×3×3 k-mesh, bands at 7 k-points, spin-polarised): 2.3 min on 16 vCPUs (Intel Xeon).", "r²SCAN+U+rVV10 single point with independent-particle optics (14 atoms, 96 k-points, 145 bands, k·p interpolation between the k-points, spin-polarised): 4.8 min on 16 vCPUs (Intel Xeon).", "r²SCAN+U+rVV10 single point with independent-particle optics (14 atoms, 96 k-points, 1 k-point for the optics, 41 empty bands, spin-polarised): 3.9 min on 16 vCPUs (Intel Xeon).", "Together these used 2.9 vCPU-hours."]}}